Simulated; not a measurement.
{"formula": "RhPt6Cu5", "space_group": "Immm", "property": "electric field gradients and quadrupole couplings", "method": {"name": "r²SCAN", "program": "dft", "known_error": "These runs use's own PAW data, which differ from the ground state's."}, "notes": ["The gradients are for atoms at rest. Vzz is the tensor's principal value of largest size. A coupling is the size of eQVzz/h, for the isotope's tabulated quadrupole moment Q (Stone, IAEA, INDC(NDS)-0833, 2021). A site's number counts its element's sites in the structure's order.", "Spin–orbit coupling is left out, which can move the gradients at and beside Pt. In our tests it moved some heavy elements' by next to nothing, and Bi's in Bi₂Se₃ by over half."], "caution": "Some of these results are doubtful; see the notes after them.", "values": {"sites": {"Rh": {"Vzz_1e21_V_per_m2": 1.63, "asymmetry": 0.85}, "Pt1": {"Vzz_1e21_V_per_m2": 5.43, "asymmetry": 0.2, "Vzz_axis": "along b"}, "Pt2": {"Vzz_1e21_V_per_m2": 3.23, "asymmetry": 0.08, "Vzz_axis": "at 25° to its shortest bond (to Cu)"}, "Cu1": {"Vzz_1e21_V_per_m2": 2.02, "asymmetry": 0.76, "isotope": "63Cu", "quadrupole_coupling_size_MHz": 10.7, "highest_NQR_line_MHz": 5.86}, "Cu2": {"Vzz_1e21_V_per_m2": -0.87, "asymmetry": 0.12, "isotope": "63Cu", "quadrupole_coupling_size_MHz": 4.63, "highest_NQR_line_MHz": 2.32}, "Cu3": {"Vzz_1e21_V_per_m2": 1.06, "asymmetry": 0.32, "isotope": "63Cu", "quadrupole_coupling_size_MHz": 5.63, "highest_NQR_line_MHz": 2.86}}}, "structure": {"cell": {"a": 3.851, "b": 7.347, "c": 11.606}, "sites": [["Rh", "2a", 0, 0, 0], ["Pt", "4h", 0, 0.2451, 0.5], ["Pt", "8l", 0, 0.2527, 0.1676], ["Cu", "2d", 0.5, 0, 0.5], ["Cu", "4i", 0, 0, 0.3321], ["Cu", "4j", 0.5, 0, 0.1664]], "relaxed_in": "r²SCAN", "starting_structure": "a calculated one from the Alexandria database"}, "ground_state": {"method": "r²SCAN", "program": "dft", "energy_above_hull_meV_per_atom": 36, "magnetic_order": "none"}, "notes_on_the_results": {"notes": ["At Pt1, a coarser mesh of k-points changes the gradient by 6%.", "At Pt2, a coarser mesh of k-points changes the gradient by 14%.", "By Löwdin's projections in the DFT code, Pt1's d orbitals hold 9.07 electrons, and dxy + dx²−y² − (dxz + dyz)/2 − dz² is −0.07, with z along the axis of Vzz; Pt2's d orbitals hold 9.10 electrons, and dxy + dx²−y² − (dxz + dyz)/2 − dz² is −0.06, with z along the axis of Vzz. These counts move charge from anions to cations, so they compare only between sites with like neighbours, and to about 0.03 electron. A positive imbalance makes Vzz more positive, but uneven p orbitals, which aren't counted, often outweigh it.", "The gradient at Pt1 and Pt2 is what is left of large parts that cancel.", "At Rh, Cu1, Cu2 and Cu3, a coarser mesh of k-points may change the gradient by up to a quarter, or by 0.04 × 10²¹ V/m² where it is small.", "We haven't compared a gradient at Pt1 and Pt2 with measurement, so the known error doesn't cover it.", "Where the asymmetry is near 1, Vzz's sign and axis say little."]}, "run_times": {"this_property": ["r²SCAN single point with electric field gradients (12 atoms, 1,152 k-points): 1.8 min on 4 vCPUs (Intel Xeon).", "r²SCAN single point with electric field gradients on a coarser k-mesh as a check (12 atoms, 540 k-points): 72 s on 4 vCPUs (Intel Xeon).", "r²SCAN single point (12 atoms, 540 k-points): 2.2 min on 4 vCPUs (Intel Xeon).", "Together these used 21 vCPU-minutes."]}}